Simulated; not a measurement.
{"formula": "K8O3I2", "space_group": "C2/m", "property": "Bader charges", "method": {"name": "r²SCAN+rVV10, with Bader's analysis of the density", "program": "our DFT code", "known_error": "In our tests on over 100 crystals, our DFT code's and VASP's mean charges of an element differed by 0.01 e in the median, and by about 0.3 e at most, in perchlorates, where our DFT code's match a calculation with all the electrons."}, "notes": ["A Bader charge is not an oxidation state: in a salt it's usually smaller, and in an alloy it also counts how the atoms share the space.", "Our own script averages the atoms' charges, and gives any maximum of the density on a bond between two like atoms of a non-metal or metalloid to those atoms.", "The values leave out spin–orbit coupling.", "The remaining notes are on the crystal's structure and ground state.", "The gap in r²SCAN+rVV10 is typically 20 to 30% too narrow, by our tests."], "values": {"mean_charges_e": {"K": 0.78, "O": -1.51, "I": -0.85}, "mean_basin_volumes_Å3": {"K": 23.6, "O": 24.2, "I": 64.7}}, "structure": {"cell": {"a": 16.294, "b": 8.154, "c": 6.963, "beta": 108.78}, "sites": [["K", "4i", 0.0826, 0, 0.3938], ["K", "4i", 0.3981, 0, 0.4994], ["K", "8j", 0.0866, 0.2125, 0.8763], ["O", "2a", 0, 0, 0], ["O", "4h", 0, 0.2574, 0.5], ["I", "4i", 0.2725, 0, 0.8267]], "relaxed_in": "r²SCAN+rVV10", "starting_structure": "a calculated one from the Alexandria database"}, "ground_state": {"method": "r²SCAN+rVV10", "program": "our DFT code", "energy_above_hull_meV_per_atom": 68, "magnetic_order": "none"}, "notes_on_the_results": {"notes": ["The basins leave out 11% of the cell, where the density is under 0.001 electrons per bohr³."]}, "run_times": {"this_property": ["Our DFT code, r²SCAN+rVV10 single point with Bader charges (13 atoms, 100 k-points): 26 s on 16 vCPUs (Intel Xeon)."]}}